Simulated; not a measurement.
{"formula": "BaRu2As2", "space_group": "I4/mmm", "property": "electron–phonon coupling and superconductivity", "method": {"name": "Harmonic phonons and their coupling to the electrons by linear response in r²SCAN, without spin–orbit coupling, and then the isotropic Eliashberg equations, with an assumed μ* of 0.13, the conventional value (arXiv:cond-mat/9604124), which we take at the phonons' root mean square energy", "program": "dft", "known_error": "In our tests on 39 superconductors it gave 0.3 to 5.5 times the measured transition temperature, and typically 1.3 times, on 20 its λ was typically 1.5 times the value inferred from experiment, and a few metals that hardly superconduct, or don't, got transitions of up to 12 K."}, "notes": ["The mesh of phonons stands for a supercell 12 Å wide. The electrons' smearing of 0.4 eV, with which the phonons were calculated, can hide a weak charge-density wave. For the sums over the Fermi surface, the phonons and their coupling were interpolated onto a much denser mesh.", "A transition temperature of zero means that none was found down to 0.1 K."], "values": {"electron_phonon_coupling_lambda": 0.22, "lambda_by_the_element_that_moves": {"Ba": 0.05, "Ru": 0.09, "As": 0.08}, "three_lowest_branches_share_of_lambda_percent": 31, "most_strongly_coupled_share_of_the_zone_that_gives_half_of_lambda_percent": 22, "superconducting_temperature_K": 0.0, "superconducting_temperature_at_other_mu_star_K": {"0.10": 0, "0.16": 0}, "superconducting_temperature_anisotropic_K": 0.0, "sommerfeld_coefficient_with_phonon_enhancement_mJ_per_K2_per_mol_of_formula_units": 4.8, "states_of_both_spins_at_fermi_level_per_eV_per_atom": 0.34, "plasma_energy_eV": 3.0, "root_mean_square_fermi_speed_1e6_m_per_s": 0.47, "coupling_weighted_logarithmic_mean_phonon_energy_meV": 14, "coupling_weighted_root_mean_square_phonon_energy_meV": 18, "lambda_times_mean_square_phonon_energy_meV2": 72, "phonon_energy_below_which_half_of_lambda_lies_meV": 11, "highest_phonon_energy_meV": 35}, "measured": ["The measured Sommerfeld coefficient is 4.9 mJ/K² per mole of formula units, below 8 K, from the heat capacity, on a polycrystal (Nath et al., arXiv:0901.4582, 2009).", "A measured coefficient includes the enhancement of the electrons' mass by phonons and by spin fluctuations.", "Measured: Sommerfeld coefficient 0.98 mJ/(K² mol of atoms) (below 8 K, from the heat capacity, on a polycrystal)."], "structure": {"cell": {"a": 4.163, "c": 12.396}, "sites": [["Ba", "2a", 0, 0, 0], ["Ru", "4d", 0, 0.5, 0.25], ["As", "4e", 0, 0, 0.349]], "relaxed_in": "r²SCAN", "starting_structure": "a calculated one from the Materials Project"}, "ground_state": {"method": "r²SCAN", "program": "dft", "energy_above_hull_meV_per_atom": 0, "magnetic_order": "none"}, "notes_on_the_results": {"notes": ["With an eighth of the points on the mesh for the Fermi surface, λ comes out within 1%. The full mesh's density of states is within 3% of the converged one. The phonons' own mesh wasn't refined. At q = (0.5, 0, 0.5) in the reciprocal axes of the cell that is given, where a distortion would double the primitive cell, the phonons are merely interpolated, so an instability there could be missed."]}, "run_times": {"this_property": ["r²SCAN single point, 2 runs (5 atoms): 6 s (100 k-points) and 11 s (800 k-points) on 4 vCPUs (AMD EPYC).", "r²SCAN relaxation (5 atoms, 400 k-points, 2 steps): 12 s on 4 vCPUs (AMD EPYC).", "r²SCAN DFPT electron–phonon coupling with its ground state, Boltzmann resistivity and Eliashberg equations (5 atoms, 432 k-points, 16-point q-mesh, 8,192-point fine k- and q-mesh): 46 min on 60 vCPUs (Intel Xeon).", "Together these used 46 vCPU-hours."]}}